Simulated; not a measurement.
{"formula": "VFe9Al2", "space_group": "P4/mmm", "property": "magnetic moments under pressure", "method": {"name": "r²SCAN, from cells of slightly less and more volume with the shape and atoms relaxed, at 0 K", "program": "dft", "known_error": "In our tests of r²SCAN on three strongly magnetic metals, the net moment's fall with pressure was within 12% of the measured one in two of them, but three times too small in YFe₂, and in 29 crystals whose d ln m/d ln V was 1 or more, another meta-GGA found no magnetic order in half, and typically differed by a factor of two in the rest."}, "notes": ["The remaining notes are on the crystal's structure and ground state.", "r²SCAN puts the magnetic metals Cr, Fe and Co too low in energy beside many of their compounds, so one that has been made can seem unstable, most of all where that element is among its competing phases.", "r²SCAN can give a metal moments that are too large, or that the real one lacks, and can choose the wrong order."], "caution": "Some of these results are doubtful; see the notes after them.", "structure": {"cell": {"a": 3.565, "c": 11.393}, "sites": [["V", "1a", 0, 0, 0], ["Fe", "1c", 0.5, 0.5, 0], ["Fe", "2e", 0, 0.5, 0.5], ["Fe", "2h", 0.5, 0.5, 0.337], ["Fe", "4i", 0, 0.5, 0.1722], ["Al", "2g", 0, 0, 0.3358]], "relaxed_in": "r²SCAN", "starting_structure": "a guess, made by putting other elements into another crystal's structure, and relaxing or resizing it with learned potentials"}, "values": {"log_moment_slope_with_log_volume": 0.83, "hydrostatic_bulk_modulus_GPa": 161}, "ground_state": {"method": "r²SCAN", "program": "dft", "energy_above_hull_meV_per_atom": 60, "magnetic_order": "ferrimagnetic"}, "notes_on_the_results": {"notes": ["With 2% less and more volume (steps of 0.02 in ln V), and the shape and atoms relaxed, in the same magnetic order, the pressure changes by +3.47 and −2.96 GPa, which is a bulk modulus of 161 GPa. Each 1% of volume changes a by 0.27% and c by 0.45%.", "The integral of the spin density's size, which is 2.22 μB per atom, changes by −1.56% when squeezed and by +1.77% when stretched, so d ln m/d ln V is 0.83. The net moment changes by −0.122 and +0.205 μB per formula unit.", "In this method a strain lowers the structure's energy, so it is mechanically unstable, and these results are for it with its symmetry kept.", "The remaining notes are on the crystal's structure and ground state.", "Started from a learned potential's guess instead, DFT relaxes the crystal into another form, with space group P4/mmm and 12.05 Å³ per atom, which is 29 meV per atom lower, and which the energy above the hull doesn't count."]}, "run_times": {"this_property": ["r²SCAN relaxation in a fixed cell, 7 runs (12 atoms, 588 k-points, spin-polarised): from 8 s (1 step) to 38 s (4 steps) on 16 vCPUs, summing to 2.1 min."]}}